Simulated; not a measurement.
{"material": "amorphous SiO₂/largely crystalline HfO₂ with an oxide layer of 50% Ca and 50% Pb", "family": "dipole layers between amorphous silica and largely crystalline hafnia", "design": {"dopant": "Ca", "codopant": "Pb", "share": 50}, "added_cations_1e14_per_cm2": {"Ca": 3.63, "Pb": 3.63}, "method": "Learned potentials made this structure. NEP89 quenched the two films, and PET-MAD relaxed them, and then, with every mass set to 25 u, melted the middle of the stack at 5000 K, held it at 3200 K for 4.5 ps, cooled it to 1400 K in 9 ps and then to 100 K, and relaxed it. r²SCAN at 500 eV (PAW, Γ point, dipole correction) then relaxed it for up to 12 steps, towards 0.12 eV/Å. Atoms tagged 0 stayed where the potentials put them, and those tagged 2 moved as one body. The undoped stacks' and crystalline oxides' values were calculated beforehand in the DFT code, with the same PAW files. A threshold shift is the vacuum step of a blank, which is the same stack with a layer of HfO₂, less this stack's.", "check_against_measurements": "This method missed its check: for six elements, differences between mean shifts were 0.32 V off, where 0.25 was allowed and predicting no change gives 0.44. That supports a large change's direction, and not its size. The other quantities are unchecked. No measured shift was compared for Ca. No measured shift was compared for Pb.", "limits": "There is no silicon channel, gate metal or fixed charge, and the layer was put at the interface by hand. The potentials have no explicit long-range electrostatics. PET-MAD's energies favour large dipoles more than r²SCAN's do, so it probably exaggerates differences between layers. The slab's free faces can set its gap. The melt's height is fixed by an assumed volume for each oxide, which the added thickness mostly repeats.", "note": "This is one small glass. Its step scatters from glass to glass by 0.6 to 1.2 V, depending on the layer, so only the mean of many is a prediction. A state's shares are as the DFT code divides it among the atoms, and another division would give other shares.", "zero_of_the_shifts": "The blank only adds HfO₂ to HfO₂, which should shift nothing, yet its vacuum step lies 0.26 ± 0.05 V from that of the stack with no layer, for an unknown cause. So the zero of these shifts is unsure by about that much, and those from the blank were mostly more negative than the measured ones.", "threshold_shift_of_all_cells_V": {"mean": -0.841, "standard_error": 0.073, "cells": 128, "mean_from_the_stack_with_no_layer": -0.576}, "r2SCAN": {"vacuum_step_hafnia_less_silica_eV": -0.748, "slab_gap_eV": 3.801, "highest_filled_state_shares": {"Si": 0.01, "O": 0.72, "Hf": 0.04, "Ca": 0.0, "Pb": 0.23}, "lowest_empty_state_shares": {"Si": 0.01, "O": 0.39, "Hf": 0.05, "Ca": 0.01, "Pb": 0.53}, "threshold_shift_V": -0.78, "largest_force_left_eV_per_angstrom": 0.085, "dopants": {"Ca": {"effective_coordination_number": 5.03, "oxygen_bond_angstrom": 2.359, "share_of_its_oxygens_on_Si": 0.2, "share_of_its_oxygens_on_Hf": 0.85}, "Pb": {"effective_coordination_number": 2.97, "oxygen_bond_angstrom": 2.313, "share_of_its_oxygens_on_Si": 0.25, "share_of_its_oxygens_on_Hf": 0.75}}, "Si_O_Si_bridges": 45, "oxygens_on_one_Si": 6, "O_O_bonds": 0}, "structure_from_the_learned_potentials": {"cell_angstrom": [10.5, 10.5, 29.0], "elements": "Si O O O O O O O O O Si O Si O O Si Si Si O O O O Si O O O O O Si O O Si O O O Si Si O O O O O O O O Si O Si O O Si Si Si O Si Si Si Si O O Si O O Si O O O Si O O Si O O O Hf Hf Hf O O Hf Hf O O O O Hf O O O Hf O O Hf O O O Hf O O Hf Hf Hf O Hf O O O O Hf O Hf O O O Hf Hf O O O O Hf O Hf O Hf O O O O Hf O O O O O O O Hf O O O O Hf Hf Ca Pb O O O O Ca Pb Ca Pb Ca O O Pb O O", "tags": "1011111110001011000010010010010011111100010010001011111110001100110001112112111111112222111212121212212112212222211121222121221212221121112112221111111111111111", "positions_angstrom": [[7.392, 5.664, 13.677], [1.604, 3.578, 8.592], [8.996, 1.404, 9.879], [10.251, 3.417, 10.631], [8.131, 5.726, 12.189], [7.99, 9.603, 9.671], [7.641, 10.355, 12.208], [5.454, 4.821, 10.634], [5.512, 9.751, 10.654], [5.848, 6.997, 8.955], [1.526, 3.075, 7.059], [8.261, 9.441, 5.328], [9.566, 2.077, 11.252], [1.726, 1.472, 6.994], [0.791, 9.6, 13.136], [0.509, 8.644, 11.852], [8.939, 3.014, 5.974], [4.393, 4.19, 7.001], [9.164, 0.213, 7.451], [5.529, 4.785, 5.943], [4.088, 1.312, 10.202], [5.599, 0.946, 6.157], [9.341, 0.075, 5.833], [1.184, 1.305, 14.619], [7.541, 5.536, 7.512], [2.897, 3.779, 6.396], [4.594, 2.852, 12.314], [0.413, 10.182, 5.572], [8.28, 0.438, 8.772], [6.29, 4.422, 13.298], [4.138, 5.215, 8.234], [7.196, 8.347, 5.96], [9.634, 7.817, 11.903], [7.057, 7.934, 11.452], [1.736, 7.562, 11.891], [1.284, 0.677, 13.145], [1.601, 9.001, 9.335], [6.495, 6.933, 14.114], [1.435, 9.415, 7.812], [3.192, 10.084, 5.923], [8.231, 4.339, 5.271], [0.274, 1.318, 12.042], [5.116, 2.912, 7.697], [6.744, 0.899, 8.486], [8.446, 6.68, 9.679], [7.1, 5.345, 5.953], [7.702, 2.66, 6.998], [7.386, 6.855, 8.456], [2.973, 9.467, 10.039], [7.171, 6.848, 5.272], [1.25, 3.771, 10.164], [4.82, 5.887, 9.55], [3.453, 1.964, 11.53], [8.593, 2.427, 12.512], [4.324, 10.282, 9.739], [8.365, 7.012, 11.274], [7.058, 9.482, 11.007], [1.708, 10.411, 6.555], [7.702, 8.119, 7.49], [9.097, 1.572, 5.182], [5.059, 4.445, 12.187], [3.915, 5.351, 12.819], [4.488, 10.1, 8.152], [6.295, 1.896, 7.295], [0.494, 9.47, 10.435], [2.309, 2.954, 11.037], [5.653, 8.899, 5.978], [4.717, 10.113, 6.543], [10.487, 3.394, 6.485], [1.42, 5.273, 10.666], [2.138, 6.675, 10.588], [3.728, 6.686, 10.404], [4.617, 5.947, 23.817], [10.14, 2.782, 16.515], [4.841, 2.148, 18.292], [6.056, 9.45, 22.291], [7.695, 1.017, 13.831], [3.771, 0.217, 18.714], [6.371, 7.369, 17.938], [7.375, 0.396, 19.701], [8.409, 1.897, 16.856], [9.042, 0.655, 18.416], [4.101, 5.786, 16.001], [8.965, 8.083, 17.899], [2.176, 5.949, 23.766], [0.806, 2.45, 22.285], [9.868, 9.449, 23.817], [4.941, 0.7, 21.999], [1.426, 0.893, 17.78], [2.662, 9.634, 17.227], [6.148, 6.059, 20.207], [10.19, 7.7, 22.003], [2.415, 4.479, 19.74], [4.942, 7.698, 22.004], [3.648, 5.95, 19.439], [10.192, 4.2, 22.001], [10.163, 9.541, 18.63], [2.176, 2.45, 23.759], [8.706, 9.294, 20.065], [8.722, 4.198, 23.394], [6.059, 2.449, 22.296], [7.034, 4.286, 19.639], [9.868, 5.949, 23.817], [7.637, 7.505, 19.504], [1.775, 4.137, 17.787], [4.942, 4.198, 22.003], [2.217, 0.697, 21.804], [1.557, 3.999, 14.982], [0.807, 5.95, 22.291], [2.176, 9.453, 23.764], [3.469, 4.197, 23.392], [7.427, 2.452, 23.773], [7.47, 4.195, 21.81], [5.508, 4.164, 18.212], [2.131, 1.07, 19.691], [1.66, 2.474, 16.266], [7.469, 0.705, 21.81], [0.905, 2.601, 20.142], [7.468, 7.699, 21.809], [4.617, 9.448, 23.815], [3.47, 0.698, 23.389], [6.314, 2.289, 20.126], [6.056, 5.948, 22.293], [0.904, 5.649, 20.162], [3.471, 7.698, 23.393], [7.426, 9.453, 23.764], [0.756, 8.946, 16.955], [2.219, 4.201, 21.805], [8.156, 3.24, 18.347], [8.721, 7.699, 23.393], [9.87, 2.448, 23.814], [10.19, 0.699, 21.999], [2.804, 0.889, 12.557], [5.84, 0.784, 14.327], [4.617, 2.447, 23.818], [3.617, 9.945, 15.645], [8.543, 0.141, 15.446], [4.822, 6.204, 17.825], [7.427, 5.95, 23.766], [3.5, 2.631, 19.703], [6.127, 9.401, 20.124], [2.219, 7.699, 21.809], [0.806, 9.449, 22.289], [8.722, 0.699, 23.394], [3.655, 8.198, 20.049], [1.844, 5.805, 16.138], [1.228, 9.641, 19.964], [8.507, 5.686, 19.412], [7.579, 2.62, 15.185], [3.578, 7.964, 17.814], [9.813, 3.675, 14.265], [4.311, 7.151, 13.979], [5.184, 2.883, 14.813], [9.366, 8.306, 15.686], [10.108, 4.245, 18.74], [8.553, 5.36, 14.721], [6.479, 0.969, 17.794], [5.788, 9.704, 15.941], [1.526, 7.392, 9.271], [3.784, 2.358, 16.61]]}, "structure_after_r2SCAN": {"cell_angstrom": [10.5, 10.5, 29.0], "elements": "Si O O O O O O O O O Si O Si O O Si Si Si O O O O Si O O O O O Si O O Si O O O Si Si O O O O O O O O Si O Si O O Si Si Si O Si Si Si Si O O Si O O Si O O O Si O O Si O O O Hf Hf Hf O O Hf Hf O O O O Hf O O O Hf O O Hf O O O Hf O O Hf Hf Hf O Hf O O O O Hf O Hf O O O Hf Hf O O O O Hf O Hf O Hf O O O O Hf O O O O O O O Hf O O O O Hf Hf Ca Pb O O O O Ca Pb Ca Pb Ca O O Pb O O", "tags": "1011111110001011000010010010010011111100010010001011111110001100110001112112111111112222111212121212212112212222211121222121221212221121112112221111111111111111", "positions_angstrom": [[7.163, 5.756, 13.638], [1.604, 3.578, 8.592], [8.978, 1.462, 9.796], [10.215, 3.459, 10.619], [8.059, 5.685, 12.225], [7.995, 9.594, 9.656], [7.509, 10.339, 12.143], [5.422, 4.805, 10.594], [5.459, 9.621, 10.592], [5.848, 6.997, 8.955], [1.526, 3.075, 7.059], [8.261, 9.441, 5.328], [9.507, 2.103, 11.184], [1.726, 1.472, 6.994], [0.71, 9.543, 13.048], [0.455, 8.568, 11.798], [8.939, 3.014, 5.974], [4.393, 4.19, 7.001], [9.164, 0.213, 7.451], [5.529, 4.785, 5.943], [4.105, 1.264, 10.228], [5.599, 0.946, 6.157], [9.341, 0.075, 5.833], [0.893, 1.237, 14.469], [7.541, 5.536, 7.512], [2.897, 3.779, 6.396], [4.519, 2.846, 12.271], [0.413, 10.182, 5.572], [8.28, 0.438, 8.772], [6.105, 4.514, 13.258], [4.138, 5.215, 8.234], [7.196, 8.347, 5.96], [9.615, 7.694, 11.919], [7.053, 7.884, 11.401], [1.714, 7.528, 11.834], [1.146, 0.626, 13.026], [1.567, 8.949, 9.31], [6.275, 7.056, 13.942], [1.435, 9.415, 7.812], [3.192, 10.084, 5.923], [8.231, 4.339, 5.271], [0.182, 1.235, 11.872], [5.116, 2.912, 7.697], [6.744, 0.899, 8.486], [8.447, 6.624, 9.671], [7.1, 5.345, 5.953], [7.702, 2.66, 6.998], [7.386, 6.855, 8.456], [2.904, 9.473, 10.037], [7.171, 6.848, 5.272], [1.224, 3.753, 10.154], [4.816, 5.895, 9.533], [3.396, 1.913, 11.522], [8.472, 2.444, 12.379], [4.282, 10.24, 9.732], [8.337, 6.938, 11.265], [7.012, 9.426, 10.947], [1.708, 10.411, 6.555], [7.702, 8.119, 7.49], [9.097, 1.572, 5.182], [4.92, 4.441, 12.113], [3.713, 5.309, 12.659], [4.488, 10.1, 8.152], [6.295, 1.896, 7.295], [0.399, 9.35, 10.364], [2.262, 2.882, 10.982], [5.653, 8.899, 5.978], [4.717, 10.113, 6.543], [10.487, 3.394, 6.485], [1.463, 5.242, 10.641], [2.158, 6.645, 10.545], [3.746, 6.731, 10.374], [4.007, 5.836, 23.425], [9.736, 2.803, 16.282], [4.332, 2.002, 18.032], [5.446, 9.34, 21.899], [7.325, 1.129, 13.64], [3.244, 0.118, 18.358], [5.866, 7.316, 17.551], [6.874, 0.273, 19.332], [8.051, 1.84, 16.599], [8.568, 0.486, 18.065], [3.784, 5.612, 15.694], [8.5, 7.858, 17.55], [1.566, 5.838, 23.374], [0.196, 2.339, 21.893], [9.258, 9.338, 23.425], [4.331, 0.589, 21.607], [0.947, 0.814, 17.394], [2.179, 9.547, 16.82], [5.573, 5.954, 19.777], [9.58, 7.589, 21.611], [1.877, 4.403, 19.386], [4.332, 7.587, 21.612], [3.101, 5.878, 19.134], [9.582, 4.089, 21.609], [9.661, 9.356, 18.248], [1.566, 2.339, 23.367], [8.174, 9.158, 19.685], [8.112, 4.087, 23.002], [5.449, 2.338, 21.904], [6.521, 4.165, 19.291], [9.258, 5.838, 23.425], [7.097, 7.403, 19.138], [1.332, 4.163, 17.425], [4.331, 4.087, 21.611], [1.607, 0.586, 21.412], [1.151, 3.95, 14.653], [0.197, 5.839, 21.899], [1.566, 9.342, 23.372], [2.859, 4.086, 23.0], [6.816, 2.341, 23.381], [6.859, 4.084, 21.418], [5.038, 4.037, 17.833], [1.566, 0.986, 19.312], [1.27, 2.481, 16.015], [6.859, 0.594, 21.418], [0.332, 2.499, 19.743], [6.858, 7.588, 21.417], [4.006, 9.337, 23.423], [2.86, 0.586, 22.997], [5.728, 2.171, 19.758], [5.446, 5.837, 21.901], [0.347, 5.571, 19.775], [2.86, 7.587, 23.001], [6.816, 9.342, 23.372], [0.281, 8.825, 16.591], [1.609, 4.09, 21.413], [7.735, 3.08, 18.155], [8.111, 7.588, 23.001], [9.26, 2.337, 23.422], [9.58, 0.588, 21.607], [2.692, 0.853, 12.518], [5.461, 0.93, 14.136], [4.007, 2.336, 23.426], [3.19, 9.842, 15.273], [8.135, 0.206, 15.186], [4.357, 6.111, 17.568], [6.816, 5.839, 23.374], [2.929, 2.541, 19.36], [5.592, 9.316, 19.732], [1.609, 7.588, 21.417], [0.196, 9.338, 21.897], [8.112, 0.588, 23.002], [2.98, 8.116, 19.662], [1.506, 5.797, 15.745], [0.691, 9.512, 19.59], [7.957, 5.588, 19.086], [7.271, 2.734, 14.977], [3.051, 7.839, 17.413], [9.408, 3.754, 14.123], [4.045, 7.145, 13.816], [4.888, 3.087, 14.813], [8.808, 8.111, 15.332], [9.59, 4.313, 18.287], [8.254, 5.521, 14.788], [5.999, 0.891, 17.44], [5.39, 9.748, 15.629], [1.554, 7.341, 9.213], [3.34, 2.303, 16.326]]}, "run_times": ["melt and quench of 2 cells with the learned potential PET-MAD, 64 runs (160 atoms): 2,418 to 5,605 s each on 4 vCPUs (AMD EPYC, Intel Xeon).", "r²SCAN relaxation, 128 runs (160 atoms): 101 to 1,026 s each on 16 vCPUs (AMD EPYC, Intel Xeon).", "HSE06 single point, 4 runs (160 atoms): 413 to 654 s each on 16 vCPUs (AMD EPYC)."]}